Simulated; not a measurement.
{"formula": "Ca3Au2Zn9", "space_group": "Immm", "property": "plasma frequency and Fermi velocity", "method": {"name": "r²SCAN", "program": "The DFT code and BoltzTraP2 26.3.1", "known_error": "In our tests on 28 metals, its plasma frequencies missed the measured ones by 13% in the median and were mostly too high, most of all in the magnets Fe and FeSn, at 1.7 and 2.6 times the measured."}, "notes": ["BoltzTraP2 interpolated the bands from 903 irreducible k-points. The sums over the Fermi surface are at 300 K, without spin–orbit coupling. The plasma frequency is Drude's, unscreened. All electrons are taken to have one mean free path λ, which isn't calculated. Correlations that make electrons heavier are left out."], "values": {"plasma_frequency_eV": 4.52, "rms_fermi_velocity_1e5_m_per_s": 6.41, "resistivity_times_mean_free_path_1e-16_ohm_m2": 16.9, "lowest_plasma_frequency_eV": 4.09, "highest_plasma_frequency_eV": 5.19, "resistivity_times_mean_free_path_along_best_axis_1e-16_ohm_m2": 13.2, "resistivity_times_mean_free_path_along_worst_axis_1e-16_ohm_m2": 20.0}, "structure": {"cell": {"a": 4.356, "b": 8.946, "c": 13.183}, "sites": [["Ca", "2a", 0, 0, 0], ["Ca", "4i", 0, 0, 0.3051], ["Au", "4h", 0, 0.2084, 0.5], ["Zn", "2d", 0.5, 0, 0.5], ["Zn", "8l", 0, 0.2829, 0.1295], ["Zn", "8l", 0, 0.3562, 0.3263]], "relaxed_in": "r²SCAN", "starting_structure": "a calculated one from the Alexandria database"}, "ground_state": {"method": "r²SCAN", "program": "dft", "energy_above_hull_meV_per_atom": 46, "magnetic_order": "none"}, "notes_on_the_results": {"notes": ["The plasma frequency is 5.19 eV along a, 4.21 along b and 4.09 along c, with a root mean square of 4.52. On their own k-mesh, these sums have 0.35 states per eV and atom at the Fermi level.", "The resistivity times λ is 13.2 × 10⁻¹⁶ Ω m² along a, 19.4 along b and 20.0 along c, with a harmonic mean of 16.9."]}, "run_times": {"this_property": ["r²SCAN single point with band energies, 7 runs (14 atoms, 189 k-points): from 17 s (bands at 60 k-points) to 50 s (bands at 903 k-points) on 16 vCPUs (AMD EPYC), summing to 3.9 min.", "BoltzTraP2, band interpolation and Boltzmann transport, 4 runs (14 atoms, 9 bands): from 5 s (60 irreducible k-points) to 12 s (903 irreducible k-points) on 4 vCPUs (AMD EPYC), summing to 32 s.", "Together these used 64 vCPU-minutes."]}}